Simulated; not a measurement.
{"formula": "Y3AgAu", "space_group": "Cmcm", "property": "orbital make-up of the electronic states", "method": {"name": "r²SCAN, with Löwdin's projections of the states", "program": "our DFT code", "known_error": "In our tests on 61 crystals, our DFT code and VASP agreed within 0.05 eV on a centre and 1 point on a share nine times in ten, but another choice of orbitals often changes a share by 10 to 60% of itself, and typically moves a centre by 0.1 eV, or by 0.3 for an early metal's d and 0.7 for a metal's p."}, "notes": ["Our DFT code projects the states on free atoms' orbitals, made orthogonal by Löwdin's method, and our own script averages over energy, so counts and shares are approximate.", "A shell's centre is the mean energy of the middle 80% of its filled states, over all its element's atoms, and its marks are the means around their 10% and 90% points. Its count includes its share of the bonds, so a formally empty shell has one too.", "Energies are from the Fermi level, and states are counted down to −12 eV, or −17 for Y 4d. A shell may have gaps between its marks, so its centre is a mean and needn't be a level. Weight in a distant band can pull a mark far out, and the centre too.", "Densities of states are of both spins, and are converged to about 5%, except beside narrow peaks and in dips. Those at the Fermi level are averaged over about 0.1 eV, so beside a steep edge they take in its tail.", "The rest of the states lies in shells that aren't named, such as most elements' outer s, or in no orbital, as between the atoms. Most metals' empty p shells aren't projected on, so their neighbours' counts and shares take in part of that weight.", "The d shell of Y is wide enough to take in part of the neighbours' states, so its weight in the filled states and at the Fermi level can be too high.", "These states are calculated without spin–orbit coupling, which would split Au 5d.", "The remaining notes are on the crystal's structure and ground state.", "r²SCAN can give a metal moments that are too large, or that the real one lacks, and can choose the wrong order."], "structure": {"cell": {"a": 5.104, "b": 19.49, "c": 5.105}, "sites": [["Y", "4c", 0, 0.0659, 0.25], ["Y", "4c", 0, 0.2498, 0.25], ["Y", "4c", 0, 0.4333, 0.25], ["Ag", "4c", 0, 0.8449, 0.25], ["Au", "4c", 0, 0.6579, 0.25]], "relaxed_in": "r²SCAN", "starting_structure": "a calculated one from the Alexandria database"}, "values": {"filled_shells": {"Y 4d": {"electrons_per_atom": 2.1, "centre_eV": -1.7, "lower_mark_eV": -5.2, "upper_mark_eV": -0.3}, "Ag 4d": {"electrons_per_atom": 9.7, "centre_eV": -5.29, "lower_mark_eV": -5.6, "upper_mark_eV": -4.6}, "Au 5d": {"electrons_per_atom": 9.6, "centre_eV": -4.98, "lower_mark_eV": -5.5, "upper_mark_eV": -4.4}}, "states_at_the_fermi_level_per_eV_per_atom": 0.54, "mean_states_per_eV_per_atom_in_ranges_from_the_fermi_level": {"−1.5 to 0 eV": 0.72, "−0.3 to 0 eV": 0.62, "0 to 0.3 eV": 0.61, "0 to 1.5 eV": 0.91}, "shares_at_the_fermi_level_percent": {"Y 4d": 72, "Au 5d": 2, "Ag 4d": 2, "the rest": 24}, "states_at_the_fermi_level_per_eV_per_atom_of_its_element": {"Y 4d": 0.65, "Ag 4d": 0.052, "Au 5d": 0.064}}, "ground_state": {"method": "r²SCAN", "program": "our DFT code", "energy_above_hull_meV_per_atom": 60, "magnetic_order": "antiferromagnetic"}, "notes_on_the_results": {"notes": ["Within 1.5 eV of the Fermi level the density of states, per eV and atom and averaged over about 0.1 eV, is highest (1.38) at +0.75 eV. Within 1.5 eV of the Fermi level it is lowest (0.51) at the lower end of that range."]}, "run_times": {"this_property": ["Our DFT code, r²SCAN single point with density of states (20 atoms, 147 k-points, 676-point k-mesh for the density of states, spin-polarised): 1.7 min on 16 vCPUs (AMD EPYC)."]}}